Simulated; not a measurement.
{"formula": "Ti2AuZn", "space_group": "P4/mmm", "property": "a calculation that gave no result", "of": {"calculation": "magnetocrystalline anisotropy", "settings": {"functional": "r2SCAN", "self-consistent": false}}, "method": {"name": "magnetocrystalline anisotropy, for the crystal as relaxed in r²SCAN", "program": "dft"}, "notes": ["The remaining notes are on the crystal's structure and ground state.", "r²SCAN can give a metal moments that are too large, or that the real one lacks, and can choose the wrong order."], "structure": {"cell": {"a": 4.012, "c": 4}, "sites": [["Ti", "2e", 0, 0.5, 0.5], ["Au", "1a", 0, 0, 0], ["Zn", "1c", 0.5, 0.5, 0]], "relaxed_in": "r²SCAN", "starting_structure": "a calculated one from the Alexandria database"}, "ground_state": {"method": "r²SCAN", "program": "dft", "energy_above_hull_meV_per_atom": 4, "magnetic_order": "antiferromagnetic"}, "notes_on_the_results": {"notes": ["The anisotropy is not settled, since the spins' response to spin–orbit coupling could not be solved."]}, "run_times": {"this_calculation": ["r²SCAN single point with force-theorem magnetic anisotropy, stopped by an error (8 atoms, 405 k-points, spin-polarised): 16 s on 16 vCPUs (AMD EPYC)."]}}